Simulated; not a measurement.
{"formula": "SnGeS2", "space_group": "Pmc2_1", "property": "phonon spectrum", "method": {"name": "harmonic phonons by finite displacements in r²SCAN+rVV10", "program": "The DFT code for the forces and phonopy 4.13 for the interpolation, with our own scripts for the force constants and sums", "known_error": "In our tests of r²SCAN on insulators without moments, the highest optical frequency at Γ, without any longitudinal shift, was typically 1.3% from the measured one (91 crystals) and the entropy at 298 K 1.2% (62), with nine in ten within about 6 and 4%, but one soft polar mode was 30% too low."}, "notes": ["The force constants are from frozen waves at 8 distinct wavevectors, on a superlattice that is at least 7 Å across.", "The LO–TO splitting is from Born charges and ε∞ found by perturbation theory with r²SCAN.", "The optical frequencies at Γ are without the shift of the longitudinal modes.", "The sums over the modes are given whether or not the crystal survives to each temperature, and leave out anharmonicity and thermal expansion.", "An instability between the calculated wavevectors could be missed, as could a weak one to a uniform strain.", "The Debye temperature is that of a Debye spectrum with the same mean frequency, and can lie far from the usual one, which rests on the sound waves.", "The dispersion's lines are in the reciprocal axes of the conventional cell, and run from Γ up to the wave that doubles the primitive cell. A point with * is interpolated, which is least sure for the lowest branches, and can make a real mode imaginary. At ζ = 0 the longitudinal modes have their shift for that direction. On a superlattice under 10 Å across, a low mode with * can be off by half or more, as one was in our test of HfVGe. Here the interpolation may well make the lowest modes too soft.", "A negative frequency is an imaginary one.", "Wavevectors q are in the reciprocal axes of the conventional cell.", "The values leave out spin–orbit coupling."], "caution": "Some of these results are doubtful; see the notes after them.", "structure": {"cell": {"a": 3.777, "b": 4.446, "c": 10.802}, "sites": [["Sn", "2a", 0, 0.1217, 0], ["Ge", "2b", 0.5, 0.3877, 0.2381], ["S", "2a", 0, 0.262, 0.7571], ["S", "2b", 0.5, 0.273, 0.4552]], "relaxed_in": "r²SCAN+rVV10", "starting_structure": "a calculated one from the Open Quantum Materials Database"}, "values": {"has_imaginary_modes": false, "highest_frequency_cm-1": 323, "optical_frequencies_at_gamma_cm-1": [44, 49, 65, 76, 80, 92, 101, 108, 110, 187, 190, 195, 210, 221, 228, 240, 249, 262, 269, 274, 320], "highest_longitudinal_frequency_at_gamma_cm-1": 323, "frequencies_at_zone_boundary_cm-1": {"q = (0, 0, 1/2)": [33, 33, 34, 34, 47, 47, 79, 79, 101, 101, 107, 107, 191, 191, 214, 214, 225, 225, 250, 250, 269, 269, 318, 318], "q = (0, 1/2, 0)": [45, 50, 62, 62, 62, 70, 76, 78, 103, 104, 118, 119, 192, 210, 212, 220, 232, 233, 240, 251, 280, 282, 306, 313], "q = (0, 1/2, 1/2)": [50, 50, 62, 62, 62, 62, 77, 77, 106, 106, 119, 119, 208, 208, 211, 211, 232, 232, 247, 247, 282, 282, 310, 310], "q = (1/2, 1/2, 0)": [55, 64, 72, 76, 78, 81, 89, 90, 122, 124, 128, 134, 184, 189, 201, 204, 214, 237, 237, 240, 248, 255, 259, 286], "q = (1/2, 0, 0)": [56, 57, 72, 80, 82, 84, 113, 117, 123, 131, 132, 142, 199, 214, 231, 233, 236, 236, 240, 244, 279, 280, 283, 287], "q = (1/2, 0, 1/2)": [56, 56, 79, 79, 81, 81, 114, 114, 129, 129, 138, 138, 208, 208, 231, 231, 238, 238, 241, 241, 280, 280, 286, 286], "q = (1/2, 1/2, 1/2)": [59, 59, 76, 76, 77, 77, 90, 90, 126, 126, 129, 129, 190, 190, 206, 206, 223, 223, 239, 239, 256, 256, 272, 272]}, "dispersion_cm-1": {"(ζ, 0, 0)": {"ζ = 0": [0, 0, 0, 44, 49, 65, 77, 81, 92, 101, 108, 110, 190, 195, 210, 221, 227, 240, 249, 262, 269, 274, 278, 320], "ζ = 1/8*": [-18, 25, 43, 52, 58, 66, 89, 95, 97, 98, 101, 108, 191, 204, 212, 227, 231, 239, 252, 260, 265, 272, 280, 313], "ζ = 1/4*": [-10, 45, 59, 64, 80, 81, 95, 100, 105, 106, 115, 128, 193, 207, 225, 234, 234, 239, 252, 254, 264, 271, 284, 299], "ζ = 3/8*": [42, 53, 69, 74, 82, 85, 109, 111, 115, 118, 130, 144, 197, 212, 230, 233, 237, 238, 243, 245, 274, 276, 286, 288], "ζ = 1/2": [56, 57, 72, 80, 82, 84, 113, 117, 123, 131, 132, 142, 199, 214, 231, 233, 236, 236, 240, 244, 279, 280, 283, 287]}, "(0, ζ, 0)": {"ζ = 0": [0, 0, 0, 44, 49, 65, 77, 80, 92, 101, 109, 120, 187, 190, 195, 214, 221, 228, 240, 262, 264, 274, 305, 323], "ζ = 1/8*": [22, 25, 27, 48, 51, 59, 77, 80, 98, 103, 107, 117, 190, 194, 197, 211, 223, 229, 241, 260, 267, 276, 305, 321], "ζ = 1/4*": [41, 45, 45, 50, 55, 59, 76, 79, 100, 104, 110, 115, 196, 197, 204, 211, 226, 231, 241, 256, 275, 279, 306, 317], "ζ = 3/8*": [46, 49, 57, 58, 60, 67, 76, 79, 101, 104, 116, 118, 193, 206, 210, 218, 230, 232, 240, 253, 279, 281, 306, 314], "ζ = 1/2": [45, 50, 62, 62, 62, 70, 76, 78, 103, 104, 118, 119, 192, 210, 212, 220, 232, 233, 240, 251, 280, 282, 306, 313]}, "(0, 0, ζ)": {"ζ = 0": [0, 0, 0, 46, 49, 65, 77, 80, 94, 104, 108, 110, 187, 195, 210, 217, 221, 228, 248, 249, 269, 269, 315, 320], "ζ = 1/8*": [9, 9, 13, 45, 48, 64, 77, 80, 94, 104, 107, 109, 187, 194, 210, 217, 221, 228, 249, 249, 269, 269, 315, 320], "ζ = 1/4*": [18, 18, 26, 42, 45, 61, 77, 80, 96, 105, 106, 108, 188, 194, 211, 216, 222, 227, 249, 249, 269, 269, 316, 320], "ζ = 3/8*": [26, 27, 37, 39, 40, 55, 78, 80, 98, 104, 106, 107, 189, 192, 212, 215, 224, 226, 250, 250, 269, 269, 317, 319], "ζ = 1/2": [33, 33, 34, 34, 47, 47, 79, 79, 101, 101, 107, 107, 191, 191, 214, 214, 225, 225, 250, 250, 269, 269, 318, 318]}}, "density_of_states": {"bin_width_cm-1": 20, "percent_of_modes": [0, 2, 11, 8, 11, 12, 6, 0, 0, 4, 10, 11, 9, 8, 5, 2, 0]}, "mean_frequency_cm-1": 163, "mean_frequency_by_element_cm-1": {"Sn": 92, "Ge": 133, "S": 214}, "debye_temperature_of_the_mean_frequency_K": 314, "widest_gap_cm-1": 38, "branch_groups": [{"branches": 12, "range_cm-1": [0, 145], "kinetic_energy_percent": {"Sn": 44, "Ge": 37, "S": 18}}, {"branches": 12, "range_cm-1": [183, 323], "kinetic_energy_percent": {"S": 82, "Ge": 13}}], "zero_point_energy_meV_per_atom": 30.4, "vibrational_free_energy_meV_per_atom": {"50 K": 29, "100 K": 24, "200 K": 3, "298 K": -29, "600 K": -172, "1000 K": -419}, "vibrational_entropy_J_per_K_mol_atoms": {"50 K": 5.4, "100 K": 13.7, "200 K": 27.0, "298 K": 36.1, "600 K": 52.9, "1000 K": 65.6}, "isochoric_heat_capacity_J_per_K_mol_atoms": {"50 K": 8.5, "100 K": 15.9, "200 K": 21.8, "298 K": 23.4, "600 K": 24.5, "1000 K": 24.8}, "isochoric_specific_heat_at_298_K_J_per_g_K": 0.366, "mean_on_site_force_constant_N_per_m": {"Sn": 82, "Ge": 99, "S": 95}, "rms_displacement_along_one_axis_at_298_K_Å": null, "rms_displacement_along_one_axis_at_0_K_Å": null, "rms_displacement_by_axis_at_298_K_Å": null}, "ground_state": {"method": "r²SCAN+rVV10", "program": "dft", "energy_above_hull_meV_per_atom": 20, "magnetic_order": "none"}, "notes_on_the_results": {"notes": ["No mode is imaginary at the wavevectors that were calculated. Between them the interpolation dips to 20i cm⁻¹ in a few modes, which is probably its own error. Calculated directly at q = (1/5, 0, 0), where it gave 19i, the lowest mode is 37 cm⁻¹.", "The zone's boundary is listed only where a wave doubles the cell. The softest mode there has 53% of its kinetic energy on Sn, 25% on Ge and 22% on S, and moves the atoms mostly along b. Sn moves furthest.", "The displacements are unsettled and may be far off, and the sums at 50 to 200 K are less sure than the rest, since they rest on the longest waves, which the interpolation makes too soft.", "The remaining notes are on the crystal's structure and ground state.", "At its size, the gap in r²SCAN+rVV10 is typically 20 to 40% too narrow, by our tests, and can be under half the real one."]}, "run_times": {"this_property": ["r²SCAN+rVV10 single point, 18 runs (8 atoms): from 18 s to 23 s (both of those: 128 k-points) on 4 vCPUs (AMD EPYC), summing to 6.3 min.", "r²SCAN+rVV10 single point, 54 runs: from 8 s (16 atoms, 64 k-points) to 44 s (40 atoms, 36 k-points) on 16 vCPUs (AMD EPYC), summing to 13 min.", "r²SCAN DFPT permittivity and Born charges with their ground state (8 atoms, 120 k-points, 360-point k-mesh for the density and further k-points of its own for the field's response): 61 s on 16 vCPUs (AMD EPYC).", "phonopy, phonon spectrum and thermal properties from given force constants (8 atoms): 2 s on 4 vCPUs (AMD EPYC).", "phonopy, phonon density of states from given force constants (8 atoms): 2 s on 4 vCPUs (AMD EPYC).", "phonopy, phonon dispersion from given force constants (8 atoms): 1 s on 4 vCPUs (AMD EPYC).", "Together these used 4.1 vCPU-hours."]}}